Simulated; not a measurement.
{"material": "amorphous SiO₂/largely crystalline HfO₂ with an oxide layer of 75% Ga and 25% Sm", "family": "dipole layers between amorphous silica and largely crystalline hafnia", "design": {"dopant": "Ga", "codopant": "Sm", "share": 25}, "added_cations_1e14_per_cm2": {"Ga": 5.44, "Sm": 1.81}, "method": "Learned potentials made this structure. NEP89 quenched the two films, and PET-MAD relaxed them, and then, with every mass set to 25 u, melted the middle of the stack at 5000 K, held it at 3200 K for 4.5 ps, cooled it to 1400 K in 9 ps and then to 100 K, and relaxed it. r²SCAN in our DFT code at 500 eV (PAW, Γ point, dipole correction) then relaxed it for up to 12 steps, towards 0.12 eV/Å. Atoms tagged 0 stayed where the potentials put them, and those tagged 2 moved as one body. The undoped stacks' and crystalline oxides' values were calculated beforehand in our DFT code, with the same PAW files. A threshold shift is the vacuum step of a blank, which is the same stack with a layer of HfO₂, less this stack's. The learned potential is poor for open 4f shells, so it melted Y in place of Sm, and only the DFT relaxation tells the two apart. There Sm is trivalent, with its 4f electrons held in the core, so their levels are left out of the gap.", "check_against_measurements": "This method missed its check: for six elements, differences between mean shifts were 0.32 V off, where 0.25 was allowed and predicting no change gives 0.44. That supports a large change's direction, and not its size. The other quantities are unchecked. No measured shift was compared for Ga. No measured shift was compared for Sm.", "limits": "There is no silicon channel, gate metal or fixed charge, and the layer was put at the interface by hand. The potentials have no explicit long-range electrostatics. PET-MAD's energies favour large dipoles more than r²SCAN's do, so it probably exaggerates differences between layers. The slab's free faces can set its gap. The melt's height is fixed by an assumed volume for each oxide, which the added thickness mostly repeats.", "note": "This is one small glass. Its step scatters from glass to glass by 0.6 to 1.2 V, depending on the layer, so only the mean of many is a prediction. A state's shares are as our DFT code divides it among the atoms, and another division would give other shares.", "caution": "Some of these results are doubtful; see the notes after them.", "zero_of_the_shifts": "The blank only adds HfO₂ to HfO₂, which should shift nothing, yet its vacuum step lies 0.26 ± 0.05 V from that of the stack with no layer, for an unknown cause. So the zero of these shifts is unsure by about that much, and those from the blank were mostly more negative than the measured ones. This layer's mean shift is negative from the blank and positive from the stack with no layer, so the calculation doesn't show which way it moves a threshold.", "threshold_shift_of_all_cells_V": {"mean": -0.118, "standard_error": 0.086, "cells": 127, "mean_from_the_stack_with_no_layer": 0.145}, "r2SCAN": {"vacuum_step_hafnia_less_silica_eV": -2.882, "slab_gap_eV": 3.22, "highest_filled_state_shares": {"O": 0.94, "Si": 0.01, "Hf": 0.0, "Sm": 0.0, "Ga": 0.04}, "lowest_empty_state_shares": {"O": 0.48, "Si": 0.01, "Hf": 0.35, "Sm": 0.0, "Ga": 0.16}, "threshold_shift_V": 1.517, "largest_force_left_eV_per_angstrom": 0.083, "dopants": {"Ga": {"effective_coordination_number": 4.27, "oxygen_bond_angstrom": 1.89, "share_of_its_oxygens_on_Si": 0.35, "share_of_its_oxygens_on_Hf": 0.7}, "Sm": {"effective_coordination_number": 4.47, "oxygen_bond_angstrom": 2.224, "share_of_its_oxygens_on_Si": 0.33, "share_of_its_oxygens_on_Hf": 0.67}}, "Si_O_Si_bridges": 42, "oxygens_on_one_Si": 12, "O_O_bonds": 0}, "structure_from_the_learned_potentials": {"cell_angstrom": [10.5, 10.5, 29.0], "elements": "O O O O O Si Si O Si Si Si Si O O O O O O Si O O O Si O Si Si O Si Si O O O O O O Si O O O O Si O O O O Si Si Si O O O Si Si Si O O O O O O O Si O O O Si O O Si Si O O Hf O O O Hf Hf O O O O Hf O O Hf O O Hf O Hf O O O Hf O O O O O Hf Hf O O O O O O O Hf O O O O O O O Hf Hf Hf Hf O O O O O Hf O O Hf Hf O O Hf Hf O O Hf Hf O Hf Hf O O Sm O O O O O Ga O O Ga O Ga O Sm Ga O Ga Ga O O", "tags": "00011101110100101100001110110011101000110001010010101100001001111000111112211211212111211122221112222112222221121112112221112222221211211211122111111111111111111111", "positions_angstrom": [[0.65, 7.372, 8.746], [7.923, 1.244, 8.975], [8.606, 9.774, 5.962], [2.14, 2.972, 13.356], [2.795, 10.079, 11.132], [8.034, 6.678, 10.059], [7.054, 9.508, 6.404], [6.928, 6.678, 11.24], [7.862, 2.846, 9.321], [5.409, 3.497, 10.966], [3.577, 5.791, 7.336], [5.074, 0.045, 16.69], [9.646, 9.429, 8.269], [1.666, 3.479, 5.41], [8.9, 8.01, 10.203], [0.365, 2.667, 7.508], [8.355, 5.114, 12.842], [2.061, 3.728, 10.665], [6.63, 6.561, 7.14], [2.725, 1.775, 7.031], [2.504, 6.864, 6.737], [7.392, 6.573, 8.584], [3.334, 9.715, 12.624], [0.99, 1.485, 11.418], [7.403, 6.501, 12.797], [6.426, 0.661, 8.712], [5.71, 0.196, 10.062], [9.124, 4.393, 11.57], [10.016, 9.482, 6.701], [9.395, 3.806, 5.637], [8.703, 3.087, 10.676], [9.118, 5.504, 10.378], [6.938, 1.011, 12.373], [0.58, 0.2, 6.518], [3.5, 8.118, 12.901], [1.262, 1.297, 7.521], [8.175, 3.65, 7.95], [7.003, 2.709, 5.71], [6.317, 3.231, 9.645], [2.42, 6.228, 11.378], [0.353, 3.848, 6.361], [1.536, 0.612, 8.949], [5.041, 6.431, 7.428], [4.885, 10.205, 12.582], [3.737, 4.37, 6.591], [2.584, 6.766, 12.909], [5.783, 1.675, 6.02], [3.136, 2.977, 6.026], [6.608, 7.62, 16.212], [4.432, 2.27, 5.293], [3.627, 0.596, 16.287], [7.929, 3.869, 6.363], [2.914, 5.07, 10.342], [1.436, 0.208, 10.519], [6.676, 9.743, 7.977], [6.801, 7.912, 6.235], [5.627, 1.62, 7.654], [6.175, 0.134, 5.578], [8.477, 9.193, 17.812], [0.434, 5.36, 6.978], [0.163, 8.031, 6.284], [10.214, 8.529, 9.469], [0.426, 9.452, 10.573], [4.442, 4.729, 10.642], [3.38, 5.66, 13.896], [0.928, 6.899, 7.191], [2.892, 5.455, 8.768], [7.207, 5.324, 6.253], [5.56, 0.77, 11.549], [1.317, 2.992, 11.91], [0.017, 3.905, 12.233], [1.217, 7.135, 13.652], [0.083, 2.619, 18.385], [1.502, 0.141, 21.694], [10.247, 8.246, 23.704], [6.722, 6.589, 20.064], [6.857, 7.793, 18.232], [3.25, 1.558, 22.178], [10.162, 2.615, 16.491], [10.232, 1.356, 19.988], [6.751, 0.188, 23.649], [6.741, 9.306, 19.68], [10.248, 6.806, 22.181], [6.264, 10.432, 15.607], [6.302, 3.883, 12.186], [8.678, 1.463, 16.08], [4.998, 7.921, 21.891], [1.539, 9.017, 18.066], [1.565, 10.359, 19.56], [8.513, 6.614, 18.24], [4.999, 9.394, 23.279], [8.51, 5.392, 21.695], [3.249, 0.188, 23.651], [8.496, 7.918, 21.893], [3.273, 2.309, 17.759], [1.111, 5.161, 15.742], [7.444, 2.402, 14.937], [6.745, 8.247, 23.707], [4.998, 2.672, 21.887], [6.75, 5.437, 23.65], [4.999, 4.144, 23.278], [1.304, 5.302, 19.617], [8.222, 1.594, 18.121], [10.252, 5.437, 23.655], [3.249, 5.439, 23.652], [3.25, 8.248, 23.705], [8.51, 0.141, 21.695], [1.501, 5.391, 21.695], [10.251, 0.186, 23.652], [10.222, 7.891, 18.274], [4.713, 3.502, 18.702], [8.499, 2.67, 21.892], [3.244, 6.233, 19.936], [9.158, 10.483, 15.046], [3.117, 7.424, 16.162], [1.498, 7.919, 21.894], [1.55, 1.201, 18.059], [3.123, 7.72, 18.204], [3.247, 6.809, 22.18], [6.746, 6.808, 22.181], [1.499, 9.394, 23.28], [5.016, 6.688, 18.11], [9.985, 4.252, 19.386], [4.88, 2.129, 14.222], [5.004, 0.145, 21.694], [10.251, 2.997, 23.702], [8.499, 9.392, 23.28], [6.747, 2.998, 23.704], [1.502, 2.669, 21.891], [1.501, 4.143, 23.28], [8.468, 10.491, 19.519], [3.251, 2.997, 23.704], [3.358, 9.123, 19.793], [5.167, 5.29, 19.553], [6.748, 1.56, 22.179], [10.282, 6.663, 20.092], [10.342, 7.783, 16.241], [8.502, 4.143, 23.279], [4.963, 10.373, 19.655], [6.659, 1.316, 20.121], [4.948, 6.66, 15.438], [10.25, 1.556, 22.178], [5.0, 5.394, 21.693], [1.899, 3.636, 18.618], [8.51, 8.505, 15.28], [2.851, 2.925, 15.881], [10.181, 9.379, 19.729], [3.352, 1.228, 19.906], [6.12, 6.235, 13.788], [4.628, 2.099, 11.323], [3.173, 1.554, 14.554], [2.564, 0.043, 13.761], [4.94, 9.262, 17.704], [2.251, 4.293, 14.728], [5.358, 1.201, 17.898], [6.366, 1.046, 14.084], [7.048, 4.237, 19.272], [6.13, 3.99, 14.225], [1.283, 6.934, 15.478], [1.421, 6.556, 18.123], [8.501, 5.392, 19.7], [6.531, 2.563, 18.762], [5.148, 4.894, 15.975], [8.217, 7.727, 13.374]]}, "structure_after_r2SCAN": {"cell_angstrom": [10.5, 10.5, 29.0], "elements": "O O O O O Si Si O Si Si Si Si O O O O O O Si O O O Si O Si Si O Si Si O O O O O O Si O O O O Si O O O O Si Si Si O O O Si Si Si O O O O O O O Si O O O Si O O Si Si O O Hf O O O Hf Hf O O O O Hf O O Hf O O Hf O Hf O O O Hf O O O O O Hf Hf O O O O O O O Hf O O O O O O O Hf Hf Hf Hf O O O O O Hf O O Hf Hf O O Hf Hf O O Hf Hf O Hf Hf O O Sm O O O O O Ga O O Ga O Ga O Sm Ga O Ga Ga O O", "tags": "00011101110100101100001110110011101000110001010010101100001001111000111112211211212111211122221112222112222221121112112221112222221211211211122111111111111111111111", "positions_angstrom": [[0.65, 7.372, 8.746], [7.923, 1.244, 8.975], [8.606, 9.774, 5.962], [2.172, 2.978, 13.324], [2.808, 10.098, 11.128], [8.049, 6.681, 10.035], [7.054, 9.508, 6.404], [6.912, 6.659, 11.187], [7.853, 2.846, 9.309], [5.395, 3.5, 10.946], [3.577, 5.791, 7.336], [5.127, 0.051, 16.649], [9.646, 9.429, 8.269], [1.666, 3.479, 5.41], [8.909, 8.008, 10.205], [0.365, 2.667, 7.508], [8.348, 5.126, 12.839], [2.015, 3.753, 10.656], [6.63, 6.561, 7.14], [2.725, 1.775, 7.031], [2.504, 6.864, 6.737], [7.392, 6.573, 8.584], [3.351, 9.737, 12.611], [0.989, 1.48, 11.418], [7.428, 6.538, 12.722], [6.426, 0.661, 8.712], [5.701, 0.197, 10.059], [9.125, 4.389, 11.561], [10.016, 9.482, 6.701], [9.395, 3.806, 5.637], [8.688, 3.094, 10.671], [9.131, 5.51, 10.385], [6.962, 1.016, 12.343], [0.58, 0.2, 6.518], [3.53, 8.14, 12.894], [1.262, 1.297, 7.521], [8.175, 3.65, 7.95], [7.003, 2.709, 5.71], [6.304, 3.218, 9.636], [2.416, 6.257, 11.355], [0.353, 3.848, 6.361], [1.536, 0.612, 8.949], [5.041, 6.431, 7.428], [4.904, 10.224, 12.59], [3.737, 4.37, 6.591], [2.594, 6.799, 12.873], [5.783, 1.675, 6.02], [3.136, 2.977, 6.026], [6.612, 7.634, 16.193], [4.432, 2.27, 5.293], [3.681, 0.614, 16.265], [7.929, 3.869, 6.363], [2.894, 5.078, 10.332], [1.436, 0.206, 10.511], [6.676, 9.743, 7.977], [6.801, 7.912, 6.235], [5.627, 1.62, 7.654], [6.175, 0.134, 5.578], [8.519, 9.177, 17.802], [0.434, 5.36, 6.978], [0.163, 8.031, 6.284], [10.219, 8.531, 9.464], [0.443, 9.44, 10.576], [4.411, 4.717, 10.651], [3.397, 5.696, 13.856], [0.928, 6.899, 7.191], [2.892, 5.455, 8.768], [7.207, 5.324, 6.253], [5.572, 0.778, 11.538], [1.307, 2.99, 11.899], [-0.001, 3.884, 12.257], [1.236, 7.191, 13.624], [0.129, 2.607, 18.364], [1.548, 0.102, 21.658], [10.292, 8.207, 23.668], [6.784, 6.553, 20.035], [6.898, 7.788, 18.187], [3.295, 1.519, 22.142], [10.252, 2.659, 16.468], [10.283, 1.335, 19.969], [6.797, 0.149, 23.613], [6.775, 9.295, 19.652], [10.293, 6.767, 22.145], [6.314, 10.407, 15.563], [6.298, 3.916, 12.148], [8.805, 1.465, 16.04], [5.044, 7.882, 21.854], [1.579, 9.009, 18.049], [1.608, 10.35, 19.523], [8.554, 6.593, 18.186], [5.045, 9.355, 23.243], [8.556, 5.354, 21.659], [3.294, 0.15, 23.614], [8.541, 7.88, 21.857], [3.313, 2.32, 17.707], [1.136, 5.18, 15.679], [7.544, 2.34, 14.898], [6.791, 8.208, 23.671], [5.044, 2.633, 21.851], [6.796, 5.398, 23.614], [5.045, 4.105, 23.242], [1.356, 5.289, 19.574], [8.322, 1.577, 18.087], [10.297, 5.398, 23.618], [3.295, 5.4, 23.616], [3.295, 8.21, 23.669], [8.556, 0.102, 21.659], [1.547, 5.352, 21.659], [10.297, 0.148, 23.616], [10.267, 7.881, 18.243], [4.767, 3.496, 18.67], [8.545, 2.631, 21.856], [3.281, 6.216, 19.923], [9.337, 10.499, 15.031], [3.14, 7.469, 16.14], [1.544, 7.88, 21.858], [1.598, 1.193, 18.031], [3.161, 7.716, 18.182], [3.293, 6.77, 22.144], [6.792, 6.769, 22.145], [1.545, 9.355, 23.244], [5.051, 6.708, 18.128], [10.029, 4.242, 19.354], [4.942, 2.137, 14.254], [5.049, 0.106, 21.658], [10.296, 2.958, 23.666], [8.545, 9.354, 23.244], [6.793, 2.959, 23.667], [1.547, 2.63, 21.854], [1.547, 4.104, 23.243], [8.516, 10.468, 19.481], [3.297, 2.958, 23.668], [3.407, 9.116, 19.763], [5.208, 5.282, 19.516], [6.794, 1.521, 22.143], [10.322, 6.64, 20.058], [10.402, 7.776, 16.228], [8.548, 4.104, 23.243], [5.008, 10.365, 19.61], [6.714, 1.312, 20.081], [4.945, 6.729, 15.35], [10.296, 1.517, 22.142], [5.046, 5.355, 21.657], [1.943, 3.631, 18.586], [8.56, 8.501, 15.171], [2.89, 2.954, 15.852], [10.226, 9.367, 19.702], [3.406, 1.219, 19.879], [6.169, 6.346, 13.754], [4.63, 2.102, 11.339], [3.214, 1.583, 14.515], [2.594, 0.058, 13.764], [4.978, 9.276, 17.673], [2.284, 4.309, 14.679], [5.44, 1.204, 17.851], [6.405, 1.039, 14.055], [7.095, 4.227, 19.214], [6.268, 4.034, 14.238], [1.336, 6.95, 15.443], [1.469, 6.542, 18.09], [8.545, 5.378, 19.647], [6.589, 2.552, 18.713], [5.13, 4.99, 15.946], [8.294, 7.769, 13.193]]}, "notes_on_the_results": {"known_limit": "Where our DFT code holds a lanthanide's 4f shell in the core, it uses pslibrary's PAW files with an added f projector. That projector was set by agreement with VASP, so a repeat in VASP isn't wholly independent. "}, "run_times": ["melt and quench of 2 cells with the learned potential PET-MAD, 64 runs (164 atoms): 2,119 to 5,181 s each on 4 vCPUs (AMD EPYC, Intel Xeon).", "r²SCAN relaxation in our DFT code, 128 runs (164 atoms): 123 to 855 s each on 16 vCPUs (AMD EPYC, Intel Xeon).", "HSE06 single point in our DFT code, 4 runs (164 atoms): 440 to 937 s each on 16 vCPUs (AMD EPYC, Intel Xeon)."]}